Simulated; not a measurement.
{"formula": "InMo2O7F", "space_group": "P2/c", "property": "electric field gradients and quadrupole couplings", "method": {"name": "r²SCAN", "program": "dft", "known_error": "In our tests on 74 crystals, 83 quadrupole couplings of various elements lay typically 10% from the measured ones, and within 25% four times in five, though small ones can be far off."}, "notes": ["The gradients are for atoms at rest. Vzz is the tensor's principal value of largest size. A coupling is the size of eQVzz/h, for the isotope's tabulated quadrupole moment Q (Stone, IAEA, INDC(NDS)-0833, 2021). A site's number counts its element's sites in the structure's order.", "Spin–orbit coupling is left out, which can move the gradients at and beside In. In our tests it moved some heavy elements' by next to nothing, and Bi's in Bi₂Se₃ by over half.", "The remaining notes are on the crystal's structure and ground state.", "The gap in r²SCAN is typically 20 to 30% too narrow, by our tests."], "caution": "Some of these results are doubtful; see the notes after them.", "values": {"sites": {"In": {"Vzz_1e21_V_per_m2": 1.93, "asymmetry": 0.5, "Vzz_axis": "at 81° to its shortest bond (to F)", "isotope": "115In", "quadrupole_coupling_size_MHz": 36.1, "highest_NQR_line_MHz": 5.89}, "Mo": {"Vzz_1e21_V_per_m2": -10.3, "asymmetry": 0.94, "isotope": "95Mo", "quadrupole_coupling_size_MHz": 5.5, "highest_NQR_line_MHz": 1.47}, "O1": {"Vzz_1e21_V_per_m2": -6.12, "asymmetry": 1.0, "isotope": "17O", "quadrupole_coupling_size_MHz": 3.79, "highest_NQR_line_MHz": 1.0}, "O2": {"Vzz_1e21_V_per_m2": -5.23, "asymmetry": 0.8, "isotope": "17O", "quadrupole_coupling_size_MHz": 3.23, "highest_NQR_line_MHz": 0.885}, "O3": {"Vzz_1e21_V_per_m2": -4.46, "asymmetry": 0.07, "isotope": "17O", "quadrupole_coupling_size_MHz": 2.76, "highest_NQR_line_MHz": 0.827}, "O4": {"Vzz_1e21_V_per_m2": -2.33, "asymmetry": 0.13, "isotope": "17O", "quadrupole_coupling_size_MHz": 1.44, "highest_NQR_line_MHz": 0.43}, "F": {"Vzz_1e21_V_per_m2": 14.0, "asymmetry": 0.0}}}, "structure": {"cell": {"a": 4.138, "b": 6.387, "c": 11.281, "beta": 90.42}, "sites": [["In", "2e", 0, 0.2086, 0.25], ["Mo", "4g", 0.0946, 0.3226, 0.5934], ["O", "2e", 0, 0.5592, 0.25], ["O", "4g", 0.0018, 0.3489, 0.0675], ["O", "4g", 0.0142, 0.0637, 0.6311], ["O", "4g", 0.4934, 0.3356, 0.9038], ["F", "2f", 0.5, 0.2079, 0.25]], "relaxed_in": "r²SCAN", "starting_structure": "a guess, made by putting other elements into another crystal's structure, and relaxing or resizing it with learned potentials"}, "ground_state": {"method": "r²SCAN", "program": "dft", "energy_above_hull_meV_per_atom": 0, "magnetic_order": "none"}, "notes_on_the_results": {"notes": ["By Löwdin's projections, In's p orbital along the axis of Vzz holds 0.38 electrons, and the two across it 0.35 each on average. These counts move charge from anions to cations, so they compare only between sites with like neighbours, and to about 0.03 electron. In our tests an imbalance of under 0.2 electron followed the gradient poorly.", "Where the asymmetry is near 1, Vzz's sign and axis say little."]}, "run_times": {"this_property": ["r²SCAN single point with electric field gradients (22 atoms, 120 k-points): 14 s on 16 vCPUs (AMD EPYC).", "r²SCAN single point (22 atoms, 120 k-points): 15 s on 16 vCPUs (AMD EPYC).", "Together these used 7.7 vCPU-minutes."]}}